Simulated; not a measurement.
{"formula": "BaCaF2", "space_group": "R-3m", "property": "lattice thermal conductivity", "of": {"temperature_K": 300}, "method": {"name": "the phonons' Boltzmann equation with three-phonon, four-phonon and isotope scattering but none by electrons, and wave-like tunnelling between branches, on forces from r²SCAN", "program": "The DFT code, phono3py 4.13 and FourPhonon 1.3, with our own scripts for the force constants", "known_error": "In our test on six metals, against the lattice's part in published calculations that have the electrons' scattering, three came within 15% and three were about 2 to 4 times too high, and four carbides and nitrides that we checked for their high values were 4 to 9 times too high."}, "notes": ["The crystal is taken as perfectly ordered, and any mixing of its elements on one kind of site, as in a solid solution, would usually lower the conductivity, and greatly if their masses differ widely.", "The conductivity is a mean over directions, for the perfect lattice as it is at 0 K, whether or not that survives to this temperature.", "The force constants were fitted to the forces in 108 randomly displaced supercells, without the long-range forces of Born charges, which need a gap.", "In r²SCAN the crystal has no gap, or one of under 0.1 eV. Heat that electrons carry, which is most of a good metal's, is left out, and so is their scattering of phonons. In our test, InAs, InSb and black phosphorus, whose calculated gaps are under 0.1 eV, came within 13% of their measured conductivities. Cu, TiC and θ-TaN came within 15% of the lattice's part in published calculations that have that scattering, but W was 4 times as high. Al was about 2 to 3.5 times as high as published even without it. TiN, HfN, TaC and NbC, which were checked for their high values, were 4 to 9 times as high as published lattice parts.", "The strongest bonds set the cubic forces' share, which says little of a loosely held atom.", "The carriers' medians are weighted by the heat that each mode carries, and that of the free path needn't be the product of the other two. These medians follow whichever modes still carry the heat, so more scattering can raise them.", "Branches are counted from the lowest at each wavevector.", "The phonons' mesh has 4,335 wavevectors, and a listed mode's share of the heat is that of all its equivalent wavevectors together. The modes nearest Γ also stand for the longer waves that the mesh misses, so their shares, and those of the lowest frequencies, depend on the mesh.", "Tunnelling between branches is in the conductivity, and is left out of the shares of the heat and of the medians.", "The heat capacity and the diffusivity too are the vibrations' alone.", "The supercells' electrons are smeared by 0.2 eV, which weakens any anomaly that comes from the Fermi surface.", "Wavevectors q are in the reciprocal axes of the conventional cell."], "caution": "The crystal's structure or ground state is in some doubt; see the notes after the results.", "structure": {"cell": {"a": 4.392, "c": 18.904}, "sites": [["Ba", "3a", 0, 0, 0], ["Ca", "3b", 0, 0, 0.5], ["F", "6c", 0, 0, 0.3811]], "relaxed_in": "r²SCAN", "starting_structure": "a calculated one from the Alexandria database"}, "values": {"conductivity_W_per_m_K": 5.2, "conductivity_by_axis_W_per_m_K": {"a": 5.1, "b": 5.1, "c": 5.3}, "isotopically_pure_conductivity_W_per_m_K": 5.2, "conductivity_in_100_nm_grains_W_per_m_K": 2.9, "conductivity_by_axis_within_one_100_nm_grain_W_per_m_K": {"a": 3.0, "b": 3.0, "c": 2.7}, "frequency_below_which_heat_is_carried_in_100_nm_grains_cm-1": {"50%": 57, "90%": 113}, "percent_of_heat_by_the_lowest_three_branches_in_100_nm_grains": 89, "lattice_thermal_diffusivity_mm2_per_s": 3.5, "isochoric_heat_capacity_MJ_per_m3_K": 1.47, "heat_carriers": {"median_free_path_nm": 59, "median_speed_km_per_s": 2.4, "median_lifetime_ps": 20, "percent_of_heat_capacity_that_carries_half_the_heat": 0.88}, "frequency_below_which_heat_is_carried_cm-1": {"50%": 39, "90%": 91}, "percent_of_heat_by_frequency_cm-1": {"0 to 20": 22, "20 to 40": 31, "40 to 60": 21, "60 to 80": 14, "80 to 100": 5, "100 to 120": 3, "over 120": 5}, "percent_of_heat_by_branch": {"1": 31, "2": 32, "3": 30, "4": 1, "5": 1, "6": 1, "7 to 12": 3}, "modes_that_carry_the_most_heat": [{"branch": 3, "at": "q = (1/17, 0, 1/5)", "equivalent_wavevectors": 6, "frequency_cm-1": 25, "speed_km_per_s": 4.0, "lifetime_ps": 150, "percent_of_heat": 4.0}, {"branch": 3, "at": "q = (1/17, 0, 0)", "equivalent_wavevectors": 6, "frequency_cm-1": 23, "speed_km_per_s": 4.5, "lifetime_ps": 89, "percent_of_heat": 3.9}, {"branch": 3, "at": "q = (0, 0, 1/5)", "equivalent_wavevectors": 2, "frequency_cm-1": 16, "speed_km_per_s": 4.4, "lifetime_ps": 360, "percent_of_heat": 3.4}, {"branch": 2, "at": "q = (1/17, 0, 0)", "equivalent_wavevectors": 6, "frequency_cm-1": 12, "speed_km_per_s": 2.6, "lifetime_ps": 220, "percent_of_heat": 3.2}, {"branch": 2, "at": "q = (0, 1/17, 1/5)", "equivalent_wavevectors": 6, "frequency_cm-1": 14, "speed_km_per_s": 2.4, "lifetime_ps": 260, "percent_of_heat": 2.5}, {"branch": 1, "at": "q = (1/17, 0, 0)", "equivalent_wavevectors": 6, "frequency_cm-1": 12, "speed_km_per_s": 2.6, "lifetime_ps": 140, "percent_of_heat": 1.9}, {"branch": 1, "at": "q = (1/17, 0, 1/5)", "equivalent_wavevectors": 6, "frequency_cm-1": 16, "speed_km_per_s": 2.7, "lifetime_ps": 130, "percent_of_heat": 1.6}, {"branch": 1, "at": "q = (0, 1/17, 1/5)", "equivalent_wavevectors": 6, "frequency_cm-1": 11, "speed_km_per_s": 1.8, "lifetime_ps": 270, "percent_of_heat": 1.6}], "heat_capacity_weighted_anharmonic_linewidth_percent_of_frequency": 2.0, "cubic_forces_at_classical_thermal_displacements_percent_of_harmonic": 29, "four_phonon_percent_of_heat_carrying_phonons_scattering": 9, "tunnelling_percent_of_conductivity": 2}, "ground_state": {"method": "r²SCAN", "program": "dft", "energy_above_hull_meV_per_atom": 65, "magnetic_order": "none"}, "notes_on_the_results": {"notes": ["The conductivity would be 11% higher without four-phonon scattering, and unchanged in the relaxation-time approximation.", "Our own correction for the longest sound waves, which phono3py's mesh samples poorly, gives 10% of the conductivity.", "The grains' walls are taken to scatter every phonon. The conductivity in grains includes 0.08 W/(m K) of tunnelling, which was calculated again with the walls' scattering added to the modes' widths. The values by axis within one grain include tunnelling.", "By the fitted force constants, the lowest optical mode at Γ is 109 cm⁻¹, moving the atoms mostly perpendicular to c, with 76% of its kinetic energy on Ca and 24% on Ba; and the lowest mode of the waves that double the cell, at q = (0, 1/2, 1), is 46 cm⁻¹, moving the atoms mostly along c, with 77% of its kinetic energy on Ba and 18% on Ca. A mode can be low because its atoms are heavy, so these shares needn't show which atom is held most loosely.", "A separate calculation of its harmonic spectrum, by frozen waves, found no imaginary mode at its own wavevectors.", "The remaining notes are on the crystal's structure and ground state.", "The ground state's bands, in r²SCAN, touch or overlap only slightly, and that functional can close a real gap."]}, "run_times": {"this_property": ["Drawing of randomly displaced supercells: 1 s on 4 vCPUs (Intel Xeon).", "r²SCAN single point, 108 runs: from 6 s (24 atoms, 36 k-points) to 51 s (32 atoms, 72 k-points) on 16 vCPUs, summing to 32 min.", "r²SCAN single point, 4 runs (16 atoms): from 9 s (3×3×3 k-mesh) to 11 s (36 k-points) on 4 vCPUs (AMD EPYC), summing to 41 s.", "phono3py and FourPhonon, phonon Boltzmann transport with three-phonon scattering and randomly sampled four-phonon processes, after a fit of force constants to given forces (4 atoms, 4,335 three-phonon q-points): 4.4 min on 16 vCPUs (Intel Xeon).", "Together these used 9.8 vCPU-hours."]}}